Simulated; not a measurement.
{"formula": "As2Te3", "space_group": "C2/m", "property": "point defect", "of": {"defect": "interstitial As"}, "method": {"name": "HSE06 supercell at one k-point, with the atoms relaxed from where r²SCAN+rVV10 left them after a search in PBEsol, and corrected for its size, with r²SCAN+rVV10's changes of energy in a larger supercell of 100 atoms", "program": "VASP 6.6.1, with our DFT code for the band gap and the permittivities, and pydefect 0.10.1 for the correction", "known_error": "This sort of defect wasn't checked systematically, but donors' levels deeper than 0.1 eV were 0.3 eV from measured ones on average, and anion vacancies' 0.5 eV; those tests had no larger supercell and no relaxation in the hybrid."}, "notes": ["Charges from +3 to +1 were calculated, in a supercell of 50 atoms whose images lie 10.0 Å apart. There, at one mean-value k-point, away from Γ, VASP relaxed 29 defect structures with PBEsol, and then, with r²SCAN+rVV10, the best at each charge that the defect held. A relaxation stops, often at its first step in the second functional, once it is predicted to gain under 4 meV more in the first or 8 meV in the second, and that gain is counted. One that runs out of steps may have up to 50 meV left. The size correction (after Kumagai and Oba) uses a static permittivity of 21 to 137 by axis.", "Each charge's spin was chosen in PBEsol, at a k-point that splits degenerate levels, so a higher one may be the true one. Only its likeliest places were calculated, so a lower one may have been missed. Only the nearest neighbours are listed, so longer bonds may be left out.", "The remaining notes are on the crystal's structure and ground state.", "Without spin–orbit coupling, a narrow gap in r²SCAN+rVV10 of a compound of Sb, Te, Hg or Tl can be too wide as well as too narrow.", "With spin–orbit coupling a gap in r²SCAN+rVV10 is usually too narrow, so it needn't be nearer the real one than the gap without."], "caution": "Some of these results are doubtful; see the notes after them.", "values": {"host_band_gap_eV": 0.74, "stable_charges": null, "transition_levels": [{"charges": "+3/+2", "above_valence_band_eV": null, "below_conduction_band_eV": null}, {"charges": "+2/+1", "above_valence_band_eV": null, "below_conduction_band_eV": null}, {"charges": "+1/0", "above_valence_band_eV": null, "below_conduction_band_eV": null}]}, "structure": {"cell": {"a": 14.624, "b": 4.022, "c": 9.994, "beta": 94.77}, "sites": [["As", "4i", 0.1179, 0, 0.4386], ["As", "4i", 0.295, 0, 0.8586], ["Te", "4i", 0.1284, 0, 0.9681], ["Te", "4i", 0.2787, 0, 0.336], ["Te", "4i", 0.465, 0, 0.712]], "relaxed_in": "r²SCAN+rVV10", "starting_structure": "a measured one from the Crystallography Open Database"}, "ground_state": {"method": "r²SCAN+rVV10", "program": "our DFT code", "energy_above_hull_meV_per_atom": 0, "magnetic_order": "none"}, "notes_on_the_results": {"notes": ["From another starting structure this defect rearranged the whole cell, so a lower form exists, its energies are upper limits, and its levels may be wrong.", "VASP then relaxed the perfect cell and three of the defect's structures in HSE06, on the same lattice but without dispersion forces. The perfect cell's atoms moved by up to 0.05 Å, which gained 0.10 eV, and the defect's structures were given the same moves beforehand. The valence-band top is the perfect cell's highest level, moved by r²SCAN's step from its k-point to the true top. The gap of 0.74 eV is HSE06's by our DFT code on r²SCAN's structure, less the 0.02 eV by which relaxing narrowed it at the cell's k-point. These values leave out spin–orbit coupling, which narrows the ground state's gap by 0.14 eV.", "The study in r²SCAN has these doubts. No charge more negative than +1 was calculated. The defect may rearrange again to take more carriers, so which of those are stable isn't known. The hybrid started only from its structures, so a level beside a charge of 0 isn't settled here either.", "A carrier is widely spread in the hybrid. In so small a cell its exchange with itself and the size correction then make its level too deep, so that isn't settled.", "With r²SCAN+rVV10, VASP also relaxed the states that are stable or nearly so in a larger supercell, of 100 atoms whose images lie 14.6 Å apart, and corrected them likewise. That changed their energies by +0.47 eV at +3, +0.37 eV at +2 and +0.39 eV at +1. HSE06 wasn't run in that cell, and its energies at those charges are given the same changes.", "As the Fermi level rises through the gap, the defect's charge seems to go from +3 to +2, then +1, then 0. (+3/+2) isn't settled, and came out 0.51 eV above the valence-band top and 0.23 eV below the conduction-band bottom. (+2/+1) isn't settled, and came out 0.58 eV above the valence-band top and 0.16 eV below the conduction-band bottom. (+1/0) is shallow: no supercell had that charge, and a hydrogen-like model with a calculated band mass of 0.18 free-electron masses binds it by under 0.01 eV. No negative state was found to be stable in the gap.", "Counting from the valence-band top, the study from r²SCAN+rVV10's energies, in HSE06's gap of 0.76 eV on r²SCAN's structure, has (+3/+1) at 0.44 eV; (+1/0) shallow, under 0.01 eV from the conduction-band bottom by a hydrogen-like model. Not all of that study's levels are settled.", "At a charge of +3, it has 5 Te at 2.66 to 3.14 Å and 1 As at 2.89 Å. At a charge of +2, with one unpaired electron and 41% of the atoms' spin on two Te and two As, it has 5 Te at 2.67 to 3.14 Å and 1 As at 2.69 Å. At a charge of +1, it has 6 Te at 2.82 to 2.97 Å and 2 As at 3.43 Å.", "The defect's own relaxation in HSE06 gained 0.06 eV at +3, 0.04 eV at +2 and 0.04 eV at +1. At a charge of +2 a carrier has a wide orbital, which in so small a cell gains up to 0.09 eV too much by exchange with itself, so it may be bound that much less.", "The following capture's numbers are only for information, and aren't settled, since its level isn't. At a charge of +2 the defect can capture a hole from the valence-band top, which frees 0.51 eV. The atoms then move, by 5.8 amu^½ Å in mass-weighted distance, and give 0.21 eV to phonons, so the emission peaks at 0.30 eV. Of that relaxation, 0.06 eV is the correction for the cell's size, mostly for the ions' polarisation beyond it. The motion and its forces are only those within the cell. By the forces that set off that motion, the phonons' mean energy is 11 meV, and so the Huang–Rhys factor is 20. That makes the band 0.11 eV wide at half its height in the cold, and 0.25 eV at 300 K. The two states' parabolas cross 0.10 eV up, which is the classical barrier to capture without light. Any error in HSE06's gap passes into these energies.", "At a charge of +3 and +1 at least one starting structure didn't settle, or rearranged the whole cell, and is left out. No run was made at a charge of 0, so a deeper state there isn't ruled out. No run was made at a negative charge, since the search stops where PBEsol shows no level of the defect's own for more electrons, so such a state isn't ruled out.", "The remark that a lower form exists rests on a run at a charge of +5, beyond the charges that were calculated here. So a further charge may be stable, but that doesn't show a lower form at any of these."]}, "run_times": {"this_property": ["Our DFT code, r²SCAN single point, 2 runs (10 atoms): 6 s (40 k-points) and 16 s (120 k-points) on 4 vCPUs.", "Our DFT code, r²SCAN single point with band energies, 2 runs (10 atoms, 96 k-points): 3 s (bands at 26 k-points) and 3 s (bands at 141 k-points) on one H100 GPU.", "Our DFT code, r²SCAN single point with band energies, 2 runs (10 atoms, 96 k-points): 7 s (bands at 86 k-points) and 7 s (bands at 70 k-points) on 16 vCPUs (AMD EPYC).", "Our DFT code, r²SCAN single point with band energies (10 atoms, 81 k-points, bands at 4 k-points): 10 s on 4 vCPUs (Intel Xeon 6975P-C).", "Our DFT code, HSE06 single point with band energies (10 atoms, 60 k-points, bands at 12 k-points): 4.5 min on 16 vCPUs (AMD EPYC).", "Our DFT code, r²SCAN DFPT Γ-point phonons, permittivity and Born charges with their ground state (10 atoms, 120 k-points, 1,120-point k-mesh for the density and further k-points of its own for the field's response): 12 s on one H100 GPU.", "pydefect, finite-size charge corrections, 40 runs: 2 to 5 s each on 4 vCPUs, summing to 2.0 min.", "Its runs, timed or not, include those on the perfect crystal, and the semilocal search for the defect's structures."]}}